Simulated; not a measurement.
{"series": "Core levels after adsorption of HfCl4 on monoclinic ZrO₂(-111)", "what_changes": "how the surface is ended", "about": "These values are gathered from the members' own records, and the series may have further members that aren't given here. A pair of members is compared in the methods that have both. The methods disagree on it if two put it in opposite orders, each by more than any stated margin, and it's otherwise too close to tell if one is within that margin. Signs are counted likewise. A percentage is null where the mean size is within the margin. Agreement between methods doesn't show that they're right.", "quantities": [{"quantity": "Hf 4f7/2 binding energy from the clean face's vacuum level, in eV", "methods_and_checks": ["Plane-wave PAW DFT in VASP 6.6.1, as the difference of total energies with and without a core hole, corrected on a surface for the hole's periodic images. Each functional takes the same structure, which r²SCAN+rVV10 in our DFT code relaxed, mostly from a learned potential's proposal. Each element's binding energies are tied to one measured line, so the functionals' agreement on their size shows little, and it's their changes between members that test them. The runs have a frozen core, and on our test molecules r²SCAN's 2p shifts of Al, Si, P and S were on average 6 to 7% larger than all-electron PySCF's, by up to 0.6 eV, and some metals' were off by as large a share or more. A small shift whose initial- and final-state parts nearly cancel can be off by a larger one. A member with unlike atoms of an element gives the sort that its note names. Unless the quantity names an element, that atom can be of another element from one member to the next, as the one that binds comes first. Outside metals each face has its own zero, its vacuum level, so a change of binding energy between faces includes that of their potentials, and spectra wouldn't show it as it stands. Members can differ in their site and coverage, and their own records have the known errors."], "members": [{"member": "bare monoclinic ZrO₂(-111)", "note": "4f7/2 of Hf in HfCl4, bonded to 4 Cl, and to 2 O of the surface; its own record has a doubt; its sort is unchecked against measurements", "r²SCAN": 22.1, "HSE06": 22.14, "PBEsol": 21.7}, {"member": "hydroxylated monoclinic ZrO₂(-111), with 4.5 bridging OH per nm²", "note": "4f7/2 of Hf in HfCl4, bonded to 4 Cl, and to 2 O of the surface; its sort is unchecked against measurements", "r²SCAN": 21.75, "HSE06": 21.76, "PBEsol": 21.34}], "agreement": {"margin": 0.1, "all methods": {"on_each_member's_sign": {"agree": 2, "disagree": 0}, "on_each_pair's_order": {"agree": 1, "disagree": 0}}, "HSE06 against r²SCAN": {"on_each_member's_sign": {"agree": 2, "disagree": 0}, "on_each_pair's_order": {"agree": 1, "disagree": 0}, "mean_difference": 0.025, "mean_absolute_difference_as_percent_of_the_mean_size": 0.1, "mean_absolute_difference_in_changes_between_members_as_percent_of_their_mean_size": 8.6}, "PBEsol against r²SCAN": {"on_each_member's_sign": {"agree": 2, "disagree": 0}, "on_each_pair's_order": {"agree": 1, "disagree": 0}, "mean_difference": -0.405, "mean_absolute_difference_as_percent_of_the_mean_size": 1.8, "mean_absolute_difference_in_changes_between_members_as_percent_of_their_mean_size": 2.9}}}, {"quantity": "shift from free HfCl4's Hf bonded to 4 Cl, in eV", "methods_and_checks": ["Plane-wave PAW DFT in VASP 6.6.1, as the difference of total energies with and without a core hole, corrected on a surface for the hole's periodic images. Each functional takes the same structure, which r²SCAN+rVV10 in our DFT code relaxed, mostly from a learned potential's proposal. Each element's binding energies are tied to one measured line, so the functionals' agreement on their size shows little, and it's their changes between members that test them. The runs have a frozen core, and on our test molecules r²SCAN's 2p shifts of Al, Si, P and S were on average 6 to 7% larger than all-electron PySCF's, by up to 0.6 eV, and some metals' were off by as large a share or more. A small shift whose initial- and final-state parts nearly cancel can be off by a larger one. A member with unlike atoms of an element gives the sort that its note names. Unless the quantity names an element, that atom can be of another element from one member to the next, as the one that binds comes first. Outside metals each face has its own zero, its vacuum level, so a change of binding energy between faces includes that of their potentials, and spectra wouldn't show it as it stands. Members can differ in their site and coverage, and their own records have the known errors."], "members": [{"member": "bare monoclinic ZrO₂(-111)", "note": "4f7/2 of Hf in HfCl4, bonded to 4 Cl, and to 2 O of the surface; counted from free HfCl4's Hf bonded to 4 Cl; its own record has a doubt; its sort is unchecked against measurements", "r²SCAN": -2.17, "HSE06": -2.13, "PBEsol": -2.18}, {"member": "hydroxylated monoclinic ZrO₂(-111), with 4.5 bridging OH per nm²", "note": "4f7/2 of Hf in HfCl4, bonded to 4 Cl, and to 2 O of the surface; counted from free HfCl4's Hf bonded to 4 Cl; its sort is unchecked against measurements", "r²SCAN": -2.52, "HSE06": -2.51, "PBEsol": -2.55}], "agreement": {"margin": 0.1, "all methods": {"on_each_member's_sign": {"agree": 2, "disagree": 0}, "on_each_pair's_order": {"agree": 1, "disagree": 0}}, "HSE06 against r²SCAN": {"on_each_member's_sign": {"agree": 2, "disagree": 0}, "on_each_pair's_order": {"agree": 1, "disagree": 0}, "mean_difference": 0.025, "mean_absolute_difference_as_percent_of_the_mean_size": 1.1, "mean_absolute_difference_in_changes_between_members_as_percent_of_their_mean_size": 8.6}, "PBEsol against r²SCAN": {"on_each_member's_sign": {"agree": 2, "disagree": 0}, "on_each_pair's_order": {"agree": 1, "disagree": 0}, "mean_difference": -0.02, "mean_absolute_difference_as_percent_of_the_mean_size": 0.9, "mean_absolute_difference_in_changes_between_members_as_percent_of_their_mean_size": 5.7}}}, {"quantity": "Cl 2p3/2 binding energy from the clean face's vacuum level, in eV", "methods_and_checks": ["Plane-wave PAW DFT in VASP 6.6.1, as the difference of total energies with and without a core hole, corrected on a surface for the hole's periodic images. Each functional takes the same structure, which r²SCAN+rVV10 in our DFT code relaxed, mostly from a learned potential's proposal. Each element's binding energies are tied to one measured line, so the functionals' agreement on their size shows little, and it's their changes between members that test them. The runs have a frozen core, and on our test molecules r²SCAN's 2p shifts of Al, Si, P and S were on average 6 to 7% larger than all-electron PySCF's, by up to 0.6 eV, and some metals' were off by as large a share or more. A small shift whose initial- and final-state parts nearly cancel can be off by a larger one. A member with unlike atoms of an element gives the sort that its note names. Unless the quantity names an element, that atom can be of another element from one member to the next, as the one that binds comes first. Outside metals each face has its own zero, its vacuum level, so a change of binding energy between faces includes that of their potentials, and spectra wouldn't show it as it stands. Members can differ in their site and coverage, and their own records have the known errors."], "members": [{"member": "bare monoclinic ZrO₂(-111)", "note": "2p3/2 of Cl in HfCl4, bonded to Hf, and to 2 Zr of the surface; its own record has a doubt; its sort is unchecked against measurements", "r²SCAN": 203.63, "HSE06": 203.66, "PBEsol": 203.66}, {"member": "hydroxylated monoclinic ZrO₂(-111), with 4.5 bridging OH per nm²", "note": "2p3/2 of Cl in HfCl4, bonded to Hf, and to Zr of the surface; its sort is unchecked against measurements", "r²SCAN": 203.54, "HSE06": 203.56, "PBEsol": 203.56}], "agreement": {"margin": 0.1, "all methods": {"on_each_member's_sign": {"agree": 2, "disagree": 0}, "on_each_pair's_order": {"agree": 0, "disagree": 0, "too_close_to_tell": 1}}, "HSE06 against r²SCAN": {"on_each_member's_sign": {"agree": 2, "disagree": 0}, "on_each_pair's_order": {"agree": 0, "disagree": 0, "too_close_to_tell": 1}, "mean_difference": 0.025, "mean_absolute_difference_as_percent_of_the_mean_size": 0.0, "mean_absolute_difference_in_changes_between_members_as_percent_of_their_mean_size": null}, "PBEsol against r²SCAN": {"on_each_member's_sign": {"agree": 2, "disagree": 0}, "on_each_pair's_order": {"agree": 0, "disagree": 0, "too_close_to_tell": 1}, "mean_difference": 0.025, "mean_absolute_difference_as_percent_of_the_mean_size": 0.0, "mean_absolute_difference_in_changes_between_members_as_percent_of_their_mean_size": null}}}, {"quantity": "shift from free HfCl4's Cl bonded to Hf, in eV", "methods_and_checks": ["Plane-wave PAW DFT in VASP 6.6.1, as the difference of total energies with and without a core hole, corrected on a surface for the hole's periodic images. Each functional takes the same structure, which r²SCAN+rVV10 in our DFT code relaxed, mostly from a learned potential's proposal. Each element's binding energies are tied to one measured line, so the functionals' agreement on their size shows little, and it's their changes between members that test them. The runs have a frozen core, and on our test molecules r²SCAN's 2p shifts of Al, Si, P and S were on average 6 to 7% larger than all-electron PySCF's, by up to 0.6 eV, and some metals' were off by as large a share or more. A small shift whose initial- and final-state parts nearly cancel can be off by a larger one. A member with unlike atoms of an element gives the sort that its note names. Unless the quantity names an element, that atom can be of another element from one member to the next, as the one that binds comes first. Outside metals each face has its own zero, its vacuum level, so a change of binding energy between faces includes that of their potentials, and spectra wouldn't show it as it stands. Members can differ in their site and coverage, and their own records have the known errors."], "members": [{"member": "bare monoclinic ZrO₂(-111)", "note": "2p3/2 of Cl in HfCl4, bonded to Hf, and to 2 Zr of the surface; counted from free HfCl4's Cl bonded to Hf; its own record has a doubt; its sort is unchecked against measurements", "r²SCAN": -2.5, "HSE06": -2.49, "PBEsol": -2.48}, {"member": "hydroxylated monoclinic ZrO₂(-111), with 4.5 bridging OH per nm²", "note": "2p3/2 of Cl in HfCl4, bonded to Hf, and to Zr of the surface; counted from free HfCl4's Cl bonded to Hf; its sort is unchecked against measurements", "r²SCAN": -2.59, "HSE06": -2.59, "PBEsol": -2.58}], "agreement": {"margin": 0.1, "all methods": {"on_each_member's_sign": {"agree": 2, "disagree": 0}, "on_each_pair's_order": {"agree": 0, "disagree": 0, "too_close_to_tell": 1}}, "HSE06 against r²SCAN": {"on_each_member's_sign": {"agree": 2, "disagree": 0}, "on_each_pair's_order": {"agree": 0, "disagree": 0, "too_close_to_tell": 1}, "mean_difference": 0.005, "mean_absolute_difference_as_percent_of_the_mean_size": 0.2, "mean_absolute_difference_in_changes_between_members_as_percent_of_their_mean_size": null}, "PBEsol against r²SCAN": {"on_each_member's_sign": {"agree": 2, "disagree": 0}, "on_each_pair's_order": {"agree": 0, "disagree": 0, "too_close_to_tell": 1}, "mean_difference": 0.015, "mean_absolute_difference_as_percent_of_the_mean_size": 0.6, "mean_absolute_difference_in_changes_between_members_as_percent_of_their_mean_size": null}}}, {"quantity": "shift from the substrate's own line, of a surface atom that the species has changed, in eV", "methods_and_checks": ["Plane-wave PAW DFT in VASP 6.6.1, as the difference of total energies with and without a core hole, corrected on a surface for the hole's periodic images. Each functional takes the same structure, which r²SCAN+rVV10 in our DFT code relaxed, mostly from a learned potential's proposal. Each element's binding energies are tied to one measured line, so the functionals' agreement on their size shows little, and it's their changes between members that test them. The runs have a frozen core, and on our test molecules r²SCAN's 2p shifts of Al, Si, P and S were on average 6 to 7% larger than all-electron PySCF's, by up to 0.6 eV, and some metals' were off by as large a share or more. A small shift whose initial- and final-state parts nearly cancel can be off by a larger one. A member with unlike atoms of an element gives the sort that its note names. Unless the quantity names an element, that atom can be of another element from one member to the next, as the one that binds comes first. Outside metals each face has its own zero, its vacuum level, so a change of binding energy between faces includes that of their potentials, and spectra wouldn't show it as it stands. Members can differ in their site and coverage, and their own records have the known errors."], "members": [{"member": "bare monoclinic ZrO₂(-111)", "note": "3d5/2 of surface Zr bonded to 6 O, and to Cl of the species; its own record has a doubt; its sort is unchecked against measurements", "r²SCAN": 0.0, "HSE06": 0.01, "PBEsol": -0.02}, {"member": "hydroxylated monoclinic ZrO₂(-111), with 4.5 bridging OH per nm²", "note": "3d5/2 of surface Zr bonded to 6 O, and to Cl of the species; its sort is unchecked against measurements", "r²SCAN": 0.13, "HSE06": 0.14, "PBEsol": 0.12}], "agreement": {"margin": 0.1, "all methods": {"on_each_member's_sign": {"agree": 1, "disagree": 0, "too_close_to_tell": 1}, "on_each_pair's_order": {"agree": 1, "disagree": 0}}, "HSE06 against r²SCAN": {"on_each_member's_sign": {"agree": 1, "disagree": 0, "too_close_to_tell": 1}, "on_each_pair's_order": {"agree": 1, "disagree": 0}, "mean_difference": 0.01, "mean_absolute_difference_as_percent_of_the_mean_size": null, "mean_absolute_difference_in_changes_between_members_as_percent_of_their_mean_size": 0.0}, "PBEsol against r²SCAN": {"on_each_member's_sign": {"agree": 1, "disagree": 0, "too_close_to_tell": 1}, "on_each_pair's_order": {"agree": 1, "disagree": 0}, "mean_difference": -0.015, "mean_absolute_difference_as_percent_of_the_mean_size": null, "mean_absolute_difference_in_changes_between_members_as_percent_of_their_mean_size": 7.7}}}]}